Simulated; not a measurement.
{"formula": "Ta2Rh2GaSb", "space_group": "I-42d", "property": "piezoelectric response", "method": {"name": "r²SCAN, from the Berry phases and stresses of strained cells, the Born charges and the vibrations at Γ, at 0 K", "program": "dft", "known_error": "In our tests of r²SCAN on three crystals like wurtzite, d₃₃ was 2 to 20% from the measured one, and a soft crystal's coefficients, or those whose electrons' and atoms' parts largely cancel, can be much further off."}, "notes": ["The coefficients are the independent ones of one domain, in Voigt's notation, with x along a and y in the plane of a and b. e is for a held strain, and d for a free crystal. Both change sign in the inverted crystal.", "The values leave out spin–orbit coupling.", "The remaining notes are on the crystal's structure and ground state.", "In an intermetallic compound, boride, carbide or silicide of a transition metal, the gap in r²SCAN can be too wide as well as too narrow."], "structure": {"cell": {"a": 6.063, "c": 12.086}, "sites": [["Ta", "8c", 0, 0, 0.244], ["Rh", "8d", 0.2476, 0.25, 0.125], ["Ga", "4a", 0, 0, 0], ["Sb", "4b", 0, 0, 0.5]], "relaxed_in": "r²SCAN", "starting_structure": "a calculated one from the Open Quantum Materials Database"}, "values": {"largest_longitudinal_e_C_per_m2": 0.37, "largest_longitudinal_d_pC_per_N": 2.1, "largest_shear_d_pC_per_N": 3.9, "size_of_hydrostatic_d_pC_per_N": 0.0, "largest_longitudinal_g_mV_m_per_N": 9.0, "largest_thickness_coupling_k2_percent": 0.2, "largest_shear_thickness_coupling_k2_percent": 0.5, "largest_clamped_film_e31f_C_per_m2": 0.37, "largest_harvesting_figure_GPa": 0.58, "e_C_per_m2": {"e14": 0.31, "e36": 0.35}, "d_pC_per_N": {"d14": 3.5, "d36": 3.9}, "elastic_constants_GPa": {"C11": 268, "C12": 146, "C13": 145, "C33": 265, "C44": 87.3, "C66": 88.7}}, "ground_state": {"method": "r²SCAN", "program": "dft", "energy_above_hull_meV_per_atom": 21, "magnetic_order": "none"}, "notes_on_the_results": {"notes": ["The longitudinal e is largest in size along (x, y, z) = (0.58, 0.58, 0.58), at +0.37 C/m². Of that, +0.33 comes from the electrons with the atoms held, and +0.04 from the atoms' shifts.", "A plate's most nearly longitudinal thickness vibration has a coupling k² of up to 0.2%, with the plate's normal along (x, y, z) = (0.58, 0.58, 0.58). Along it, the static permittivity with the cell held is 26.4, and the stiffness against stretching is 303 GPa. A shear thickness vibration's k² is up to 0.5%, with the normal along (x, y, z) = (0.71, 0.00, 0.71). Its motion is along (x, y, z) = (0.00, 1.00, 0.00), with an e of 0.33 C/m² in size and a stiffness at zero field of 88.0 GPa. The static permittivity along that normal is 26.4.", "In a film that its substrate holds in the plane, the transverse coefficient e₃₁,f, which is the charge on its faces for a stretch in the plane, is up to 0.37 C/m² in size, with the film's normal along (x, y, z) = (0.51, 0.51, 0.69). With that normal, e₃₁,f is −0.37 C/m² for a stretch along (x, y, z) = (0.71, −0.71, 0.00), against −0.26 for one across that. Of the −0.37, −0.32 comes from the electrons with the atoms held, and −0.05 from the atoms' shifts. The harvesting figure e₃₁,f²/ε is up to 0.58 GPa, with the normal along (x, y, z) = (0.51, 0.51, 0.69), where the film's relative permittivity is 26.4.", "In size, the largest longitudinal d is 2.1 pC/N, along (x, y, z) = (0.58, 0.58, 0.58). The largest voltage coefficient g of a plate with electrodes on its faces, which is d over the free crystal's permittivity, both along its normal, is 9.0 mV m/N, along (x, y, z) = (0.58, 0.58, 0.58). The largest shear coefficient of any cut is 3.9 pC/N in size, with the field along c, and the shear in the plane normal to the field. The crystal isn't polar, so an equal pressure on all sides gives no polarisation."]}, "run_times": {"this_property": ["r²SCAN DFPT Γ-point phonons, permittivity and Born charges with their ground state (12 atoms, 5×5×5 k-mesh, further k-points of its own for the field's response): 2.1 min on 16 vCPUs (Intel Xeon).", "r²SCAN single point with Berry-phase polarisation (12 atoms, 8×8×8 k-mesh): 24 s on 4 vCPUs (AMD EPYC).", "r²SCAN single point with Berry-phase polarisation, 4 runs (12 atoms, 8×8×8 k-mesh): 13 to 37 s each on 16 vCPUs, summing to 2.0 min.", "Together these used 67 vCPU-minutes."]}}